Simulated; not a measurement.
{"formula": "Sc6Sb3TeSe2", "space_group": "C2/m", "property": "plasma frequency and Fermi velocity", "method": {"name": "r²SCAN", "program": "The DFT code and BoltzTraP2 26.3.1", "known_error": "In our tests on 28 metals, its plasma frequencies missed the measured ones by 13% in the median and were mostly too high, most of all in the magnets Fe and FeSn, at 1.7 and 2.6 times the measured."}, "notes": ["BoltzTraP2 interpolated the bands from 1568 irreducible k-points. The sums over the Fermi surface are at 300 K, without spin–orbit coupling. The plasma frequency is Drude's, unscreened. All electrons are taken to have one mean free path λ, which isn't calculated. Correlations that make electrons heavier are left out."], "structure": {"cell": {"a": 7.051, "b": 12.17, "c": 7.047, "beta": 109.5}, "sites": [["Sc", "4i", 0.2299, 0, 0.7389], ["Sc", "8j", 0.2428, 0.1744, 0.2513], ["Sb", "2a", 0, 0, 0], ["Sb", "4g", 0, 0.3402, 0], ["Te", "2d", 0, 0.5, 0.5], ["Se", "4h", 0, 0.1683, 0.5]], "relaxed_in": "r²SCAN", "starting_structure": "a calculated one from the Alexandria database"}, "values": {"plasma_frequency_eV": 3.83, "rms_fermi_velocity_1e5_m_per_s": 5.24, "resistivity_times_mean_free_path_1e-16_ohm_m2": 18.3, "lowest_plasma_frequency_eV": 3.69, "highest_plasma_frequency_eV": 4.04, "resistivity_times_mean_free_path_along_best_axis_1e-16_ohm_m2": 16.9, "resistivity_times_mean_free_path_along_worst_axis_1e-16_ohm_m2": 19.5}, "ground_state": {"method": "r²SCAN", "program": "dft", "energy_above_hull_meV_per_atom": 46, "magnetic_order": "none"}, "notes_on_the_results": {"notes": ["The plasma frequency is 4.04 eV at 8° from the normal to the ab plane, 3.74 along b and 3.69 at 8° from a, with a root mean square of 3.83. On their own k-mesh, these sums have 0.48 states per eV and atom at the Fermi level.", "The resistivity times λ is 16.9 × 10⁻¹⁶ Ω m² at 11° from the normal to the ab plane, 18.8 along b and 19.5 at 11° from a, with a harmonic mean of 18.3."]}, "run_times": {"this_property": ["r²SCAN single point with band energies, 7 runs (12 atoms, 180 k-points): from 13 s (bands at 84 k-points) to 71 s (bands at 1,568 k-points) on 16 vCPUs (AMD EPYC), summing to 3.9 min.", "BoltzTraP2, band interpolation and Boltzmann transport, 4 runs (12 atoms, 6 bands): from 5 s (84 irreducible k-points) to 16 s (1,568 irreducible k-points) on 4 vCPUs (AMD EPYC), summing to 33 s.", "Together these used 65 vCPU-minutes."]}}